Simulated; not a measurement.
{"formula": "CoPdGe2", "space_group": "Pmc2_1", "property": "magnetic ground state among collinear orders", "method": {"name": "r²SCAN", "program": "dft", "known_error": "On metals of V to Ni other than oxides and halides in our tests, it told rightly whether a magnet has a net moment or is an antiferromagnet in 82 of 96, made strong magnets' net moments 14% too large on average, and gave moments to 13 of 22 that have no magnetic order. Its competing phases and elements may have used any of our builds. Put on one zero, their energies agreed within 0.13 meV per atom in nine of ten, but about one magnetic run in fifty ended in another state."}, "notes": ["The moments are spins alone, and a site's is that within a sphere whose radius is about 0.4 of its atom's shortest bond.", "r²SCAN puts the magnetic metals Cr, Fe and Co too low in energy beside many of their compounds, so one that has been made can seem unstable, most of all where that element is among its competing phases.", "Plain r²SCAN's moments in the antiferromagnetic metals that we tested were about right where the measured ones are large, but 1 to 2 μB too high where those are about 2 μB or less. Plain r²SCAN also gives moments, small or large, to many metals that have no magnetic order."], "caution": "Some of these results are doubtful; see the notes after them.", "values": {"magnetic_order": "antiferromagnetic", "kind_of_order_is_decided_in_this_method": true, "net_moment_μB_per_formula_unit": 0.0, "site_moments_μB": {"Co": [0.66, -0.66]}, "list_of_orders": [{"order": "spins opposed in none of the Co–Co pairs at 2.80 Å, all at 3.41 Å and none at 6.18 Å (0.4 μB on Co)", "energy_meV_per_magnetic_atom": -4.1}, {"order": "the ground state's order (spins opposed in all of the Co–Co pairs at 2.80 Å, all at 3.41 Å and none at 6.18 Å)", "energy_meV_per_magnetic_atom": -3.2}, {"order": "spins opposed in none of the Co–Co pairs at 2.80 Å, all at 3.41 Å and all at 6.18 Å (0.4 μB on Co)", "energy_meV_per_magnetic_atom": -0.8}, {"order": "parallel spins (0.2 μB on Co)", "energy_meV_per_magnetic_atom": 0}]}, "structure": {"cell": {"a": 3.47, "b": 6.158, "c": 5.435}, "sites": [["Co", "2a", 0, 0.0458, 0], ["Pd", "2b", 0.5, 0.4374, 0.0036], ["Ge", "2a", 0, 0.3075, 0.3179], ["Ge", "2b", 0.5, 0.1456, 0.6974]], "relaxed_in": "r²SCAN", "starting_structure": "a calculated one, made by putting other elements into a structure from the Materials Project or the Crystallography Open Database and relaxing it with the learned potential PET-OMat"}, "ground_state": {"method": "r²SCAN", "program": "dft", "energy_above_hull_meV_per_atom": 10}, "notes_on_the_results": {"notes": ["By their coarse meshes of k-points, the list's energies can be several meV off.", "Spins are opposed in all of the Co–Co pairs at 2.78 Å and in all at 3.47 Å. The spins form alternating (102) layers, 2.1 Å apart. DFT often gives a metal weak moments that the real one lacks, so this one's may not be real.", "This is the lowest state found from 13 collinear starts. The list's distances and energies, per Co, are from rougher runs with fewer k-points, on the structure relaxed from parallel spins. With the two compared states relaxed and with the full k-points, this state lies 9.0 meV per Co below parallel spins. The order that is lowest in the list has no final run to set against this one, so the pattern of the opposed spins is in doubt. The list leaves out further states, from +0.5 up."]}}